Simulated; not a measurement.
{"material": "amorphous C₆₀H₄₀ at 2.467 g/cm³", "nominal_atomic_percent": {"C": 60.0, "H": 40.0}, "how_its_cells_were_made": "Learned potentials (NEPs) cooled 6 melts of about 140 atoms (starting temperature 4000 K) at 8.8 to 35 K/ps, at the stated density. Of several coolings of each, the amorphous one of lowest energy was annealed by the learned potential PET-MAD. The amorphous ones were 6 from NEP89. VASP, in r²SCAN+rVV10 without spin, then relaxed each glass's atoms at 0 K. Springs hindered gas molecules from forming while it was hot. The density is an input. So fast a quench leaves far more dangling bonds than a real film has, and the composition may really crystallise or unmix.", "cells": 6, "density": {"method": "It's an input.", "g_per_cm3": 2.47}, "pressure": {"method": "The static pressure at that density, in r²SCAN+rVV10 by our DFT code.", "known_error": "It was within 1.5 GPa of VASP's in 19 films. It depends on the quench, and isn't a prediction of a deposited film's stress.", "caution": "Some of these results are doubtful; see the notes after them.", "gpa": 26.7, "notes_on_the_results": {"caution": ["At this density the quenched network is strongly compressed, so the values below aren't those of a film that is free of stress."]}}, "thermal_conductivity": {"method": "Calculated by the harmonic theory of Allen and Feldman, in r²SCAN+rVV10 without spin, by our plane-wave PAW DFT code. That relaxed each cell's atoms again at its volume, to 0.003 eV/Å, and found its force constants by perturbation theory, at 500 eV and the k-point (¼, ¼, ¼). They were interpolated to 4×4×4 wavevectors, with the long-ranged forces of the Born charges. Those forces are left out in cells 2, 3, 4, 5 and 6, where the filled and empty levels at that k-point, which may be a defect's, lie within 0.5 eV, and the levels there are smeared by 0.05 eV. A mode's diffusivity sums its couplings to the others by the heat flux, and we gave that sum's delta function a Gaussian's standard deviation of 2.7 to 2.8 meV, which is four spacings of the lower half of the modes. The modes have Bose–Einstein statistics, and the structure is frozen at every temperature. Anharmonicity, the long free paths of sound waves, any electrons' heat and a film's interfaces are left out.", "known_error": "It failed its check, and can read far too low. For 17 films of silicon nitride, silicon and carbon at room temperature, it gave a median 0.7 of the measured value, and 0.4 to 1.0 for eight in ten. It told them apart no better than one constant does. Hydrogenated silicon came out at a third of the measured value, and a bulk diamond-like carbon at under a tenth. Three carbon films read 0.8 to 1.5 at room temperature, and 0.4 to 0.9 at 100 K.", "numerical_tests": "In tests on ten networks' cells, more k-points moved the value at 300 K by 1% or less, and the Born charges' forces by up to 3%. Twice the atoms raised silicon's by 11%. VASP's force constants, with our own sum, agreed within about 1% in one cell.", "cautions": ["Some of these results are doubtful; see the notes after them."], "at_300_k_w_per_m_k": 1.58, "its_standard_error_over_the_cells": 0.005, "by_cell_at_300_k_w_per_m_k": {"1": 1.58, "2": 1.58, "3": 1.56, "4": 1.6, "5": 1.58, "6": 1.56}, "thermal_diffusivity_at_300_k_mm2_per_s": 0.804, "by_temperature_w_per_m_k": {"100 K": 0.409, "150 K": 0.741, "200 K": 1.06, "250 K": 1.34, "300 K": 1.58, "400 K": 1.96, "500 K": 2.22, "600 K": 2.41}, "notes_on_the_results": {"cautions": ["In cells 1, 3, 4 and 6, halving or doubling the Gaussian changes the value at 300 K by 11 to 13%.", "In every cell, halving or doubling the Gaussian changes the value at 100 K by 28 to 39%."]}}, "minimum_thermal_conductivity": {"method": "Cahill and Pohl's formula, for comparison, with the speeds of sound from Voigt's averages of VASP's r²SCAN+rVV10 elastic constants. For those a learned potential proposed how the ions follow a strain.", "known_error": "For 17 films, the value at 300 K was a median 0.75 of the measured one, and 0.55 to 1.5 for eight in ten. It told them apart no better than one constant does.", "longitudinal_and_transverse_speeds_km_per_s": [13.7, 7.8], "at_300_k_w_per_m_k": 2.1, "at_high_temperature_w_per_m_k": 5.5}, "thermodynamics": {"method": "Our harmonic sums over the same r²SCAN+rVV10 modes of our DFT code, at constant volume.", "known_error": "They weren't checked against measurements. They leave out anharmonicity, expansion, the glass transition and the configurational entropy.", "heat_capacity_j_per_g_k": {"100 K": 0.101, "150 K": 0.241, "200 K": 0.41, "250 K": 0.597, "300 K": 0.796, "400 K": 1.19, "500 K": 1.52, "600 K": 1.8}, "vibrational_entropy_at_300_k_j_per_k_and_mole_of_atoms": 3.3, "zero_point_energy_mev_per_atom": 240.0}, "vibrations": {"method": "Our sums over the same harmonic r²SCAN+rVV10 modes and Allen–Feldman diffusivities of our DFT code, with the cells pooled. A participation ratio is 1 where all atoms share a mode's energy equally.", "known_error": "They weren't checked against measurements. In four cells of various glasses, VASP's wavenumbers agreed within about 5 cm⁻¹ (root mean square). So small a cell describes the lowest band poorly, and overstates a localised mode's participation ratio.", "columns": ["per cent of the modes", "their mean diffusivity in mm²/s", "per cent of the conductivity at 300 K", "their mean participation ratio at Γ", "per cent of the infrared intensity at Γ, by the Born charges of cell 1"], "by_wavenumber_per_cm": {"0 to 200": [1.3, 2.836, 17.5, 0.29, 0.1], "200 to 400": [6.9, 1.109, 33.0, 0.35, 1.4], "400 to 600": [10.1, 0.795, 26.1, 0.4, 4.0], "600 to 800": [10.3, 0.609, 13.9, 0.38, 8.2], "800 to 1000": [9.9, 0.4, 5.3, 0.35, 9.8], "1000 to 1200": [13.6, 0.26, 2.6, 0.36, 10.4], "1200 to 1400": [20.3, 0.17, 1.4, 0.33, 23.6], "1400 to 1600": [12.3, 0.067, 0.2, 0.16, 15.6], "1600 to 1800": [2.0, 0.013, 0.0, 0.03, 3.2], "2600 to 2800": [0.1, 0.0, 0.0, 0.01, 0.0], "2800 to 3000": [0.4, 0.001, 0.0, 0.01, 0.3], "3000 to 3200": [6.4, 0.005, 0.0, 0.02, 13.7], "3200 to 3400": [5.9, 0.004, 0.0, 0.01, 9.1], "3400 to 3600": [0.6, 0.0, 0.0, 0.01, 0.5]}}, "run_times": ["r²SCAN+rVV10 relaxation, perturbation theory with a field and Allen–Feldman sums in our DFT code (140 atoms): 501 s on 16 vCPUs (AMD EPYC).", "r²SCAN+rVV10 relaxation, perturbation theory and Allen–Feldman sums in our DFT code, 5 runs (140 atoms): 417 to 446 s each on 16 vCPUs (AMD EPYC)."]}